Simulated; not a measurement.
{"material": "amorphous In₆₇Zr₁₇Al₁₆ oxide", "family": "amorphous oxide semiconductors", "design": {"base": "In", "second": "Zr", "second_percent": 17, "third": "Al", "third_percent": 16, "fourth": null, "fourth_percent": 0}, "nominal_atomic_percent": {"Al": 6.19, "In": 25.92, "O": 61.32, "Zr": 6.58}, "method": "One cell of this glass, which learned potentials quenched from the melt and DFT then relaxed. One cell's values scatter about the glass's. Springs kept the hot anions from pairing. So fast a quench leaves more disorder than a real glass has, and the composition may really crystallise or unmix. VASP then calculated the cells in r²SCAN+rVV10 at one k-point, without spin. A cell counts as relaxed if no force is over 0.15 eV/Å. A learned potential proposes how the ions follow a strain or a field, and directions in which it slides are pinned. That can leave one cell's modulus a fifth too high. The moduli are Voigt's averages, an upper bound. Neighbours are counted within 1.32 times the cation's usual distance to its three nearest anions, and their means are over the cations. The mean bond length averages each kind of bond's median. The formation energy is from the elements' crystals and molecules, whose runs had their own cutoff and k-meshes, with no correction. The electrons' responses are plain r²SCAN's. The spectrum is of independent electrons on a finer mesh, with the empty bands raised by HSE06's shift. Tauc's line is fitted where α is 30,000 to 200,000 per cm, and no gap is given where it ends well below the cells' lowest transitions. The index is at 633 nm, from ε∞ in a finite field, with that spectrum's dispersion.", "check_against_measurements": {"summary": "Against measurements on dense films and bulk glasses of oxides and oxynitrides, this method's mean error, and its root-mean-square error in a change, were: density 1% low and 5% (45 cases); Young's modulus 18% low and 21% (29 cases); index 1% high and 3% (34 cases); dielectric constant κ 3% low and 37% (76 cases); Tauc gap 13% low and 23% (31 cases, and 1 with no value). Over amorphous materials of all sorts, they were 1% high and 2% for 50 bond lengths, and 1% high and 13% for 53 coordination numbers. No formation energy or thermal conductivity was compared.", "properties": {"density": {"bar": "met", "least_change_taken_as_resolved": "12%"}, "Young's modulus": {"bar": "missed, with an error in a change of 21% (23% among films), against a bar of 11% and 64% for predicting no change", "least_change_taken_as_resolved": "26%"}, "refractive index": {"bar": "missed, with an error in a change of 4.1% among films, against a bar of 3.5% and 19% for predicting no change", "least_change_taken_as_resolved": "7%"}, "dielectric constant κ": {"bar": "missed, with an error in a change of 37% (45% among films), against a bar of 15% and 90% for predicting no change", "least_change_taken_as_resolved": "57%"}, "mean bond length": {"bar": "missed, with an error in a change of 2.7% among films, against a bar of 2% and 22% for predicting no change", "least_change_taken_as_resolved": "4%"}, "mean coordination number": {"bar": "missed, with an error in a change of 13% (15% among films), against a bar of 10% and 69% for predicting no change", "least_change_taken_as_resolved": "17%"}}}, "atoms_in_the_cell": {"Al": 6, "In": 26, "O": 62, "Zr": 7}, "density_g_per_cm3": 6.081, "youngs_modulus_gpa": 102.447, "mean_coordination": 5.436, "mean_bond_length_angstrom": 2.104, "formation_energy_ev_per_atom": -2.357, "static_dielectric_constant": 15.773, "refractive_index": 2.055, "bulk_modulus_gpa": 72.428, "shear_modulus_gpa": 40.517, "electronic_dielectric_constant": 4.047, "hse06_gap_between_levels_at_gamma_ev": 2.943, "failures": [], "structure_from_the_learned_potential": {"cubic_cell_side_angstrom": 10.94, "positions_angstrom": {"Al": [[6.386, 6.767, 7.269], [10.686, 1.569, 2.833], [9.407, 0.355, 8.354], [6.832, 4.304, 5.77], [2.267, 5.902, 2.16], [7.167, 1.549, 7.364]], "In": [[1.997, 0.703, 5.732], [5.852, 6.675, 0.226], [3.888, 5.673, 5.293], [1.167, 4.196, 10.274], [9.215, 3.904, 8.084], [10.188, 4.642, 2.038], [3.943, 3.46, 0.975], [9.1, 8.397, 7.063], [8.967, 6.299, 10.356], [5.406, 2.347, 4.201], [2.136, 8.4, 5.34], [5.764, 0.905, 1.146], [9.153, 6.08, 4.932], [5.329, 8.194, 3.272], [0.577, 5.907, 7.376], [7.122, 4.614, 2.347], [1.842, 3.497, 4.418], [7.447, 10.556, 4.224], [6.356, 9.538, 9.198], [5.043, 10.293, 6.12], [1.201, 9.18, 8.453], [1.162, 0.8, 10.759], [8.995, 2.109, 0.157], [9.556, 2.596, 5.222], [10.598, 9.963, 4.269], [2.236, 3.194, 7.596]], "O": [[0.908, 9.956, 6.236], [9.502, 6.174, 8.369], [7.154, 8.263, 7.682], [7.28, 9.101, 2.6], [2.698, 7.435, 1.414], [5.714, 6.404, 2.291], [9.809, 4.482, 6.097], [10.119, 9.797, 2.101], [2.112, 4.847, 6.173], [10.276, 1.083, 9.672], [10.482, 7.237, 5.974], [5.167, 4.09, 5.334], [7.661, 0.087, 8.406], [3.107, 1.329, 7.358], [4.621, 5.014, 10.547], [1.99, 7.616, 7.318], [10.937, 1.836, 1.153], [10.094, 9.658, 8.352], [3.54, 1.414, 1.507], [6.469, 0.95, 5.784], [0.834, 2.388, 5.942], [3.668, 7.448, 4.357], [7.203, 3.483, 7.252], [1.059, 0.613, 3.593], [1.084, 8.652, 3.572], [10.913, 3.25, 3.496], [7.618, 3.438, 4.481], [4.433, 7.753, 9.973], [4.116, 4.107, 8.19], [5.821, 0.569, 3.191], [6.283, 5.763, 8.711], [2.434, 10.531, 9.552], [4.219, 9.524, 2.041], [3.286, 1.912, 4.283], [2.938, 4.963, 3.493], [5.2, 2.353, 10.593], [7.235, 6.021, 5.902], [8.907, 9.52, 5.309], [9.059, 1.648, 7.097], [8.728, 5.83, 3.01], [1.815, 10.235, 1.291], [10.204, 4.622, 10.898], [3.359, 10.224, 4.885], [7.996, 3.07, 9.558], [7.78, 0.362, 0.606], [5.661, 1.845, 8.253], [7.236, 8.287, 10.64], [5.569, 3.236, 2.27], [7.391, 5.289, 0.283], [1.945, 5.748, 9.129], [2.355, 2.393, 9.877], [8.65, 3.163, 1.885], [1.317, 8.42, 10.458], [0.356, 3.864, 8.33], [9.371, 0.923, 3.893], [4.651, 6.76, 6.973], [4.709, 10.174, 8.071], [2.154, 4.442, 1.124], [6.126, 9.033, 4.991], [9.726, 7.799, 0.586], [4.946, 10.532, 10.583], [0.542, 6.277, 2.286]], "Zr": [[3.017, 0.077, 2.844], [5.992, 3.746, 9.203], [3.276, 9.054, 0.19], [0.586, 8.275, 1.505], [4.08, 1.002, 9.164], [8.408, 9.388, 1.09], [3.855, 6.071, 8.772]]}}, "structure_relaxed_by_dft": {"cubic_cell_side_angstrom": 10.927, "positions_angstrom": {"Al": [[6.386, 6.776, 7.229], [10.643, 1.568, 2.833], [9.39, 0.336, 8.348], [6.856, 4.307, 5.747], [2.281, 5.901, 2.181], [7.167, 1.545, 7.36]], "In": [[1.992, 0.698, 5.736], [5.814, 6.648, 0.271], [3.898, 5.653, 5.257], [1.146, 4.223, 10.259], [9.197, 3.938, 8.07], [10.197, 4.653, 2.023], [3.91, 3.459, 0.985], [9.112, 8.315, 7.081], [8.891, 6.35, 10.323], [5.409, 2.327, 4.208], [2.117, 8.369, 5.348], [5.758, 0.914, 1.159], [9.188, 6.114, 4.883], [5.295, 8.173, 3.275], [0.599, 5.913, 7.356], [7.126, 4.571, 2.345], [1.841, 3.474, 4.405], [7.432, 10.5, 4.237], [6.349, 9.506, 9.202], [5.018, 10.288, 6.125], [1.199, 9.181, 8.455], [1.175, 0.812, 10.765], [8.982, 2.1, 0.144], [9.554, 2.6, 5.234], [10.572, 9.944, 4.285], [2.23, 3.198, 7.594]], "O": [[0.89, 9.945, 6.253], [9.496, 6.265, 8.329], [7.145, 8.266, 7.669], [7.234, 9.078, 2.59], [2.716, 7.408, 1.39], [5.704, 6.359, 2.335], [9.789, 4.507, 6.079], [10.095, 9.792, 2.115], [2.116, 4.849, 6.146], [10.269, 1.051, 9.671], [10.557, 7.234, 5.927], [5.186, 4.083, 5.327], [7.644, 0.086, 8.415], [3.119, 1.333, 7.347], [4.598, 5.015, 10.527], [2.039, 7.618, 7.34], [10.925, 1.852, 1.156], [10.068, 9.62, 8.352], [3.481, 1.41, 1.5], [6.472, 0.934, 5.782], [0.836, 2.388, 5.954], [3.604, 7.408, 4.299], [7.207, 3.477, 7.23], [1.04, 0.627, 3.602], [1.125, 8.704, 3.558], [10.891, 3.249, 3.501], [7.618, 3.428, 4.453], [4.454, 7.755, 9.944], [4.105, 4.121, 8.166], [5.81, 0.547, 3.199], [6.28, 5.762, 8.669], [2.44, 10.524, 9.554], [4.204, 9.514, 2.034], [3.289, 1.89, 4.285], [2.98, 4.899, 3.457], [5.163, 2.359, 10.578], [7.263, 6.026, 5.879], [8.883, 9.387, 5.279], [9.054, 1.635, 7.098], [8.716, 5.832, 2.978], [1.801, 10.211, 1.285], [10.178, 4.702, 10.869], [3.339, 10.193, 4.886], [7.99, 3.08, 9.54], [7.77, 0.363, 0.605], [5.665, 1.854, 8.246], [7.253, 8.226, 10.627], [5.561, 3.199, 2.26], [7.356, 5.265, 0.277], [1.941, 5.756, 9.112], [2.337, 2.41, 9.854], [8.667, 3.153, 1.878], [1.327, 8.402, 10.439], [0.339, 3.886, 8.316], [9.345, 0.91, 3.919], [4.654, 6.758, 6.924], [4.699, 10.153, 8.08], [2.117, 4.454, 1.125], [6.082, 9.003, 5.002], [9.729, 7.799, 0.59], [4.955, 10.522, 10.582], [0.559, 6.291, 2.36]], "Zr": [[2.986, 0.062, 2.857], [5.98, 3.752, 9.189], [3.285, 9.038, 0.184], [0.592, 8.272, 1.505], [4.081, 1.005, 9.157], [8.394, 9.374, 1.097], [3.848, 6.095, 8.732]]}}, "run_times": ["melt and quench on the learned potential PET-MAD-S 1.6 (with VASP's single points, to correct its pressure), 6 runs (98 to 101 atoms): 1,844 to 7,217 s each on 16 vCPUs (AMD EPYC, Intel Xeon).", "r²SCAN+rVV10 relaxation in VASP, 6 runs (98 to 101 atoms): 580 to 5,537 s each on 16 vCPUs (AMD EPYC, Intel Xeon).", "r²SCAN response to a field in VASP, 3 runs (98 to 101 atoms): 1,491 to 2,687 s each on 16 vCPUs (AMD EPYC, Intel Xeon).", "r²SCAN+rVV10 force constants in VASP, 3 runs (98 to 101 atoms): 849 to 1,146 s each on 16 vCPUs (AMD EPYC, Intel Xeon).", "r²SCAN+rVV10 elastic constants in VASP, 5 runs (98 to 101 atoms): 1,099 to 2,097 s each on 16 vCPUs (AMD EPYC, Intel Xeon).", "HSE06 levels in VASP, 3 runs (98 to 101 atoms): 183 to 305 s each on 16 vCPUs (AMD EPYC, Intel Xeon).", "r²SCAN optical spectrum in VASP, 3 runs (98 to 101 atoms): 2,051 to 2,225 s each on 16 vCPUs (AMD EPYC)."]}